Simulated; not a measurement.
{"formula": "NiRuIn2", "space_group": "P4/mmm", "property": "electric field gradients and quadrupole couplings", "method": {"name": "r²SCAN", "program": "our DFT code", "known_error": "In our tests on 74 crystals, 83 quadrupole couplings of various elements lay typically 10% from the measured ones, and within 25% four times in five, though small ones can be far off."}, "notes": ["The gradients are for atoms at rest. Vzz is the tensor's principal value of largest size. A coupling is the size of eQVzz/h, for the isotope's tabulated quadrupole moment Q (Stone, IAEA, INDC(NDS)-0833, 2021).", "Spin–orbit coupling is left out, which can move the gradients at and beside In. In our tests it moved some heavy elements' by next to nothing, and Bi's in Bi₂Se₃ by over half.", "The gradient at Ni is less sure than the known error says. In our repeats of gradients over 0.3 × 10²¹ V/m² that passed our other checks, our DFT code's and VASP's sizes differed by over a quarter at 17 of 48 sites of Ni and 12 of 44 of Ir, against 4% of all others."], "caution": "Some of these results are doubtful; see the notes after them.", "values": {"sites": {"Ni": {"Vzz_1e21_V_per_m2": 0.9, "asymmetry": 0.0, "isotope": "61Ni", "quadrupole_coupling_size_MHz": 3.54, "highest_NQR_line_MHz": 1.77}, "Ru": {"Vzz_1e21_V_per_m2": 0.23, "asymmetry": 0.0, "isotope": "101Ru", "quadrupole_coupling_size_MHz": 2.52, "highest_NQR_line_MHz": 0.756}, "In": {"Vzz_1e21_V_per_m2": 8.06, "asymmetry": 0.72, "Vzz_axis": "at right angles to c", "isotope": "115In", "quadrupole_coupling_size_MHz": 151, "highest_NQR_line_MHz": 24.0}}}, "structure": {"cell": {"a": 4.43, "c": 3.231}, "sites": [["Ni", "1a", 0, 0, 0], ["Ru", "1c", 0.5, 0.5, 0], ["In", "2e", 0, 0.5, 0.5]], "relaxed_in": "r²SCAN", "starting_structure": "a calculated one from the Alexandria database"}, "ground_state": {"method": "r²SCAN", "program": "our DFT code", "energy_above_hull_meV_per_atom": 104, "magnetic_order": "none"}, "notes_on_the_results": {"notes": ["By Löwdin's projections, In's p orbital along the axis of Vzz holds 0.73 electrons, and the two across it 0.74 each on average. These counts move charge from anions to cations, so they compare only between sites with like neighbours, and to about 0.03 electron. In our tests an imbalance of under 0.2 electron followed the gradient poorly.", "At Ni and Ru, a coarser mesh of k-points may change the gradient by up to a quarter, or by 0.04 × 10²¹ V/m² where it is small."]}, "run_times": {"this_property": ["Our DFT code, r²SCAN single point with electric field gradients (4 atoms, 15,552 k-points): 21 s on 16 vCPUs (Intel Xeon).", "Our DFT code, r²SCAN single point with electric field gradients (4 atoms, 6,084 k-points): 51 s on 4 vCPUs (Intel Xeon).", "Our DFT code, r²SCAN single point (4 atoms, 3,328 k-points): 40 s on 4 vCPUs (Intel Xeon).", "Together these used 12 vCPU-minutes."]}}